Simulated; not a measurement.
{"formula": "Ba2Au2Al6Si3", "space_group": "I4mm", "property": "plasma frequency and Fermi velocity", "method": {"name": "r²SCAN", "program": "The DFT code and BoltzTraP2 26.3.1", "known_error": "In our tests on 28 metals, its plasma frequencies missed the measured ones by 13% in the median and were mostly too high, most of all in the magnets Fe and FeSn, at 1.7 and 2.6 times the measured."}, "notes": ["BoltzTraP2 interpolated the bands from 1300 irreducible k-points. The sums over the Fermi surface are at 300 K, without spin–orbit coupling. The plasma frequency is Drude's, unscreened. All electrons are taken to have one mean free path λ, which isn't calculated. Correlations that make electrons heavier are left out."], "values": {"plasma_frequency_eV": 3.18, "rms_fermi_velocity_1e5_m_per_s": 5.04, "resistivity_times_mean_free_path_1e-16_ohm_m2": 26.7, "lowest_plasma_frequency_eV": 1.81, "highest_plasma_frequency_eV": 3.68, "resistivity_times_mean_free_path_along_best_axis_1e-16_ohm_m2": 20.2, "resistivity_times_mean_free_path_along_worst_axis_1e-16_ohm_m2": 75.0}, "structure": {"cell": {"a": 4.419, "c": 27.629}, "sites": [["Ba", "2a", 0, 0, 0], ["Ba", "2a", 0, 0, 0.2986], ["Au", "2a", 0, 0, 0.1455], ["Au", "2a", 0, 0, 0.7498], ["Al", "4b", 0, 0.5, 0.0968], ["Al", "4b", 0, 0.5, 0.1994], ["Al", "4b", 0, 0.5, 0.3992], ["Si", "2a", 0, 0, 0.4482], ["Si", "2a", 0, 0, 0.5444], ["Si", "2a", 0, 0, 0.8495]], "relaxed_in": "r²SCAN", "starting_structure": "a calculated one, made by putting other elements into a structure from the Materials Project or the Crystallography Open Database and relaxing it with the learned potential PET-OMat"}, "ground_state": {"method": "r²SCAN", "program": "dft", "energy_above_hull_meV_per_atom": 33, "magnetic_order": "none"}, "notes_on_the_results": {"notes": ["The plasma frequency is 3.68 eV in the ab plane and 1.81 along c, with a root mean square of 3.18. On their own k-mesh, these sums have 0.32 states per eV and atom at the Fermi level.", "The resistivity times λ is 20.2 × 10⁻¹⁶ Ω m² in the ab plane and 75.0 along c, with a harmonic mean of 26.7."]}, "run_times": {"this_property": ["r²SCAN single point with band energies, 9 runs (13 atoms, 243 k-points): from 10 s (bands at 40 k-points) to 58 s (bands at 1,300 k-points) on 16 vCPUs (AMD EPYC), summing to 3.6 min.", "BoltzTraP2, band interpolation and Boltzmann transport, 5 runs (13 atoms, 5 bands): from 4 s (40 irreducible k-points) to 11 s (1,300 irreducible k-points) on 4 vCPUs, summing to 28 s.", "Together these used 59 vCPU-minutes."]}}